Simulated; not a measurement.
{"formula": "Y5Rh4Ir", "space_group": "P4/mmm", "property": "magnetic moments under pressure", "method": {"name": "r²SCAN, from cells of slightly less and more volume with the shape and atoms relaxed, at 0 K", "program": "dft", "known_error": "In our tests of r²SCAN on three strongly magnetic metals, the net moment's fall with pressure was within 12% of the measured one in two of them, but three times too small in YFe₂, and in 29 crystals whose d ln m/d ln V was 1 or more, another meta-GGA found no magnetic order in half, and typically differed by a factor of two in the rest."}, "notes": ["The values leave out spin–orbit coupling."], "caution": "The crystal's structure or ground state is in some doubt; see the notes after the results.", "structure": {"cell": {"a": 3.422, "c": 17.025}, "sites": [["Y", "1a", 0, 0, 0], ["Y", "2g", 0, 0, 0.1999], ["Y", "2g", 0, 0, 0.4004], ["Rh", "2h", 0.5, 0.5, 0.0999], ["Rh", "2h", 0.5, 0.5, 0.2989], ["Ir", "1d", 0.5, 0.5, 0.5]], "relaxed_in": "r²SCAN", "starting_structure": "a calculated one from the Alexandria database"}, "values": {"log_moment_slope_with_log_volume": null, "hydrostatic_bulk_modulus_GPa": 120}, "ground_state": {"method": "r²SCAN", "program": "dft", "energy_above_hull_meV_per_atom": 7, "magnetic_order": "ferromagnetic", "kind_of_order_is_decided_in_this_method": false}, "notes_on_the_results": {"notes": ["With 2% less and more volume (steps of 0.02 in ln V), and the shape and atoms relaxed, in the same magnetic order, the pressure changes by +2.51 and −2.30 GPa, which is a bulk modulus of 120 GPa. Each 1% of volume changes a by 0.32% and c by 0.36%.", "The moments are too weak for a slope, at 0.039 μB per atom. From the squeezed cell to the stretched one, the integral of the spin density's size is 0.034, 0.039 and 0.044 μB per atom.", "The remaining notes are on the crystal's structure and ground state.", "The magnetic order is undecided, since the lowest states are too close to rank with confidence. DFT often gives a metal weak moments that the real one lacks, so this one's may not be real."]}, "run_times": {"this_property": ["r²SCAN relaxation in a fixed cell, 7 runs (10 atoms, 400 k-points, spin-polarised): from 17 s (1 step) to 33 s (3 steps) on 16 vCPUs (AMD EPYC), summing to 3.1 min."]}}